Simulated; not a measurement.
{"formula": "CrSeBr", "space_group": "Pmmn", "property": "orbital make-up of the electronic states", "method": {"name": "r²SCAN+rVV10, with Löwdin's projections of the states", "program": "our DFT code", "known_error": "In our tests on 61 crystals, our DFT code and VASP agreed within 0.05 eV on a centre and 1 point on a share nine times in ten, but another choice of orbitals often changes a share by 10 to 60% of itself, and typically moves a centre by 0.1 eV, or by 0.3 for an early metal's d and 0.7 for a metal's p."}, "notes": ["Our DFT code projects the states on free atoms' orbitals, made orthogonal by Löwdin's method, and our own script averages over energy, so counts and shares are approximate.", "A shell's centre is the mean energy of the middle 80% of its filled states, over all its element's atoms, and its marks are the means around their 10% and 90% points. Its count includes its share of the bonds, so a formally empty shell has one too.", "Energies are from the valence-band top, and states are counted down to −17 eV. A shell may have gaps between its marks, so its centre is a mean and needn't be a level. Weight in a distant band can pull a mark far out, and the centre too.", "The shares of the highest filled and the lowest empty state are means over any states that are degenerate with them. Those within 0.3 eV can differ, since a flatter band nearby can outweigh that state.", "The rest of the states lies in shells that aren't named, such as most elements' outer s, or in no orbital, as between the atoms. Most metals' empty p shells aren't projected on, so their neighbours' counts and shares take in part of that weight.", "These states are calculated without spin–orbit coupling, which would split Br 4p and Se 4p.", "The remaining notes are on the crystal's structure and ground state.", "Without a U, the gap in r²SCAN+rVV10 of a compound with moments on an open d shell can be several times too narrow.", "r²SCAN+rVV10 can choose the wrong magnetic order, or give one to a crystal that really has none."], "caution": "The crystal's structure or ground state is in some doubt; see the notes after the results.", "values": {"filled_shells": {"Cr 3d": {"electrons_per_atom": 4.7, "centre_eV": -2.19, "lower_mark_eV": -4.7, "upper_mark_eV": -0.9}, "Se 4p": {"electrons_per_atom": 4.6, "centre_eV": -2.84, "lower_mark_eV": -4.9, "upper_mark_eV": -0.9}, "Br 4p": {"electrons_per_atom": 5.4, "centre_eV": -2.8, "lower_mark_eV": -4.4, "upper_mark_eV": -1.0}}, "shares_within_0.3_eV_of_the_valence_band_top_percent": {"Se 4p": 39, "Br 4p": 36, "Cr 3d": 23, "the rest": 2}, "shares_within_0.3_eV_of_the_conduction_band_bottom_percent": {"Cr 3d": 71, "Se 4p": 11, "Br 4p": 6, "the rest": 12}, "shares_of_the_highest_filled_state_percent": {"Se 4p": 58, "Br 4p": 34, "Cr 3d": 7, "the rest": 1}, "shares_of_the_lowest_empty_state_percent": {"Cr 3d": 77, "Br 4p": 4, "Se 4p": 2, "the rest": 16}, "other_spins_edge_below_the_valence_band_top_eV": 0.09, "other_spins_edge_above_the_conduction_band_bottom_eV": 1.43, "top_and_bottom_have_opposite_spins": false}, "structure": {"origin_choice": 2, "cell": {"a": 3.613, "b": 5.032, "c": 7.791}, "sites": [["Cr", "2a", 0.25, 0.25, 0.1367], ["Se", "2b", 0.25, 0.75, 0.0866], ["Br", "2b", 0.25, 0.75, 0.639]], "relaxed_in": "r²SCAN+rVV10", "starting_structure": "a calculated one, made by putting other elements into a structure from the Materials Project or the Crystallography Open Database and relaxing it with the learned potential PET-OMat"}, "ground_state": {"method": "r²SCAN+rVV10", "program": "our DFT code", "energy_above_hull_meV_per_atom": 9, "magnetic_order": "ferromagnetic", "kind_of_order_is_decided_in_this_method": false}, "notes_on_the_results": {"notes": ["The remaining notes are on the crystal's structure and ground state.", "The crystal lies 9 meV per atom above another structure of this formula, one from our own calculations in space group P3m1.", "The magnetic order is undecided, since the lowest states are too close to rank with confidence.", "The gap depends on the order: in r²SCAN+rVV10 and on the same k-points, another state, with opposed spins and no net moment, has a gap that is 0.15 eV wider."]}, "run_times": {"this_property": ["Our DFT code, r²SCAN+rVV10 single point with density of states (6 atoms, 192 k-points, 1,155-point k-mesh for the density of states, spin-polarised): 30 s on 16 vCPUs (Intel Xeon)."]}}